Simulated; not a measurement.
{"formula": "LaNiGa2", "space_group": "Cmmm", "property": "plasma frequency and Fermi velocity", "method": {"name": "r²SCAN", "program": "The DFT code and BoltzTraP2 26.3.1", "known_error": "In our tests on 28 metals, its plasma frequencies missed the measured ones by 13% in the median and were mostly too high, most of all in the magnets Fe and FeSn, at 1.7 and 2.6 times the measured."}, "notes": ["BoltzTraP2 interpolated the bands from 654 irreducible k-points. The sums over the Fermi surface are at 300 K, without spin–orbit coupling. The plasma frequency is Drude's, unscreened. All electrons are taken to have one mean free path λ, which isn't calculated. Correlations that make electrons heavier are left out."], "structure": {"cell": {"a": 4.237, "b": 17.577, "c": 4.242}, "sites": [["La", "4i", 0, 0.3587, 0], ["Ni", "4j", 0, 0.0712, 0.5], ["Ga", "2a", 0, 0, 0], ["Ga", "2c", 0.5, 0, 0.5], ["Ga", "4j", 0, 0.2093, 0.5]], "relaxed_in": "r²SCAN", "starting_structure": "a calculated one from the Materials Project"}, "values": {"plasma_frequency_eV": 3.93, "rms_fermi_velocity_1e5_m_per_s": 4.28, "resistivity_times_mean_free_path_1e-16_ohm_m2": 14.3, "lowest_plasma_frequency_eV": 1.96, "highest_plasma_frequency_eV": 4.69, "resistivity_times_mean_free_path_along_best_axis_1e-16_ohm_m2": 9.81, "resistivity_times_mean_free_path_along_worst_axis_1e-16_ohm_m2": 51.9}, "ground_state": {"method": "r²SCAN", "program": "dft", "energy_above_hull_meV_per_atom": 0, "magnetic_order": "none"}, "notes_on_the_results": {"notes": ["The plasma frequency is 4.69 eV along c, 4.51 along a and 1.96 along b, with a root mean square of 3.93.", "The resistivity times λ is 9.81 × 10⁻¹⁶ Ω m² along c, 11.3 along a and 51.9 along b, with a harmonic mean of 14.3."]}, "run_times": {"this_property": ["r²SCAN single point with band energies (8 atoms, 270 k-points, bands at 112 k-points): 15 s on 4 vCPUs (AMD EPYC).", "r²SCAN single point with band energies, 4 runs (8 atoms, 270 k-points): from 17 s (bands at 238 k-points) to 36 s (bands at 320 k-points) on 16 vCPUs (Intel Xeon), summing to 99 s.", "BoltzTraP2, band interpolation and Boltzmann transport, 3 runs (8 atoms, 8 bands): from 4 s (238 irreducible k-points) to 7 s (654 irreducible k-points) on 4 vCPUs (AMD EPYC), summing to 16 s.", "Together these used 28 vCPU-minutes."]}}